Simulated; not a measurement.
{"formula": "TlAgScCl6", "space_group": "C2", "property": "Bader charges", "method": {"name": "r²SCAN+rVV10, with Bader's analysis of the density", "program": "our DFT code", "known_error": "In our tests on over 100 crystals, our DFT code's and VASP's mean charges of an element differed by 0.01 e in the median, and by about 0.3 e at most, in perchlorates, where our DFT code's match a calculation with all the electrons."}, "notes": ["Sites are numbered by element in the order of the structure's list, and are given only where an element's atoms differ by 0.05 e or more.", "A Bader charge is not an oxidation state: in a salt it's usually smaller, and in an alloy it also counts how the atoms share the space.", "Our own script averages the atoms' charges, and gives any maximum of the density on a bond between two like atoms of a non-metal or metalloid to those atoms.", "The values leave out spin–orbit coupling.", "The remaining notes are on the crystal's structure and ground state.", "Without a U, the gap in r²SCAN+rVV10 of a compound with moments on an open d shell can be several times too narrow.", "r²SCAN+rVV10 can choose the wrong magnetic order, or give one to a crystal that really has none."], "values": {"mean_charges_e": {"Tl": 0.82, "Ag": 0.85, "Sc": 2.02, "Cl": -0.61}, "charges_of_unlike_sites_e": {"Cl1": -0.57, "Cl2": -0.67, "Cl3": -0.6}, "mean_basin_volumes_Å3": {"Tl": 31.1, "Ag": 17.1, "Sc": 9.7, "Cl": 31.6}}, "structure": {"cell": {"a": 6.924, "b": 11.032, "c": 6.635, "beta": 94.51}, "sites": [["Tl", "2a", 0, 0, 0], ["Ag", "2b", 0, 0.3217, 0.5], ["Sc", "2b", 0, 0.6652, 0.5], ["Cl", "4c", 0.1228, 0.4882, 0.7231], ["Cl", "4c", 0.1681, 0.7993, 0.7431], ["Cl", "4c", 0.2002, 0.1665, 0.6932]], "relaxed_in": "r²SCAN+rVV10", "starting_structure": "a calculated one from the Alexandria database"}, "ground_state": {"method": "r²SCAN+rVV10", "program": "our DFT code", "energy_above_hull_meV_per_atom": 64, "magnetic_order": "antiferromagnetic"}, "notes_on_the_results": {"notes": ["The basins leave out 2% of the cell, where the density is under 0.001 electrons per bohr³."]}, "run_times": {"this_property": ["Our DFT code, r²SCAN+rVV10 single point with Bader charges (18 atoms, 96 k-points, spin-polarised): 45 s on 16 vCPUs (AMD EPYC)."]}}